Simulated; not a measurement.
{"formula": "Ba2HTeO6", "space_group": "P1", "property": "effective masses", "method": {"name": "r²SCAN without spin–orbit coupling or phonons, as the bare bands' conductivity masses, averaged over each edge's carriers at 300 K", "program": "The DFT code and BoltzTraP2 26.3.1"}, "notes": ["A carrier's mass is the harmonic mean over directions.", "The distance to the next band is the least at one k-point, among the states within 0.1 eV of the edge.", "The moments are held in their order, which a real crystal may have lost at 300 K. Another order, even of nearly the same energy, can halve or double a heavy mass.", "Values are capped at 50 mₑ. A heavier mass is only rough, and the interpolation's noise can make it far too light.", "The remaining notes are on the crystal's structure and ground state.", "Where the moments lie on non-metals, the gap in r²SCAN can be far narrower than a hybrid functional's.", "r²SCAN can choose the wrong magnetic order, or give one to a crystal that really has none."], "caution": "Some of these results are doubtful; see the notes after them.", "values": {"electron_mass_mₑ": 18, "electron_masses_by_direction_mₑ": {"at 2° from a": 7.4, "at 34° from b": "over 50", "at 25° from the normal to the ab plane": "over 50"}, "electron_density_of_states_mass_mₑ": 14, "effective_density_of_conduction_states_at_300_K_per_cm3": 1.3e+21, "distance_to_the_next_conduction_band_of_its_spin_eV": 2.78, "hole_mass_mₑ": 4.1, "hole_masses_by_direction_mₑ": {"at 5° from a": 1.8, "at 28° from c": 6.6, "at 8° from the normal to the ac plane": 34}, "hole_density_of_states_mass_mₑ": 6.2, "effective_density_of_valence_states_at_300_K_per_cm3": 3.9e+20, "distance_to_the_next_valence_band_of_its_spin_eV": 0.04}, "structure": {"cell": {"a": 5.283, "b": 6, "c": 6.161, "alpha": 99.33, "beta": 112.47, "gamma": 114.76}, "sites": [["Ba", "1a", 0, 0, 0], ["Ba", "1a", 0.0141, 0.5616, 0.4461], ["H", "1a", 0.6858, 0.044, 0.4719], ["Te", "1a", 0.4912, 0.2756, 0.7136], ["O", "1a", 0.0384, 0.1051, 0.5118], ["O", "1a", 0.4445, 0.0167, 0.8615], ["O", "1a", 0.482, 0.0386, 0.4349], ["O", "1a", 0.5747, 0.5296, 1.0093], ["O", "1a", 0.5498, 0.5254, 0.5554], ["O", "1a", 0.9555, 0.4709, 0.945]], "relaxed_in": "r²SCAN", "starting_structure": "a calculated one from the Alexandria database"}, "ground_state": {"method": "r²SCAN", "program": "dft", "energy_above_hull_meV_per_atom": 90, "magnetic_order": "antiferromagnetic"}, "notes_on_the_results": {"notes": ["Electrons: 7.37 mₑ at 2° from a, 50 at 34° from b and 120 at 25° from the normal to the ab plane, with a harmonic mean of 18.3. Their density-of-states mass, with all bands and valleys, is 13.9 mₑ. At the edge's own wavevector, the next band of its spin lies 3.56 eV higher. Among the states within 0.1 eV of the edge, that vertical distance falls to about 2.78 eV.", "The gap of these bands, 0.98 eV, is well under HSE06's, 2.42, so their edges may be other states than the real ones, or have other shapes.", "The magnetic cell is twice as large as the crystal's primitive cell. That folds the bands, so the next band can be the same one, brought from another wavevector."], "on_the_method": {"known_error": "We have no test on magnets or on bands as narrow as its electrons' and holes', whose masses depend strongly on the functional, and whose real carriers often hop as small polarons."}}, "run_times": {"this_property": ["r²SCAN single point with band energies, 5 runs (20 atoms, 144 k-points, spin-polarised): from 3.0 min (bands at 99 k-points) to 4.6 min (bands at 307 k-points) on 16 vCPUs, summing to 20 min.", "BoltzTraP2, band interpolation and Boltzmann transport (20 atoms, 10 bands, 610 irreducible k-points): 7 s on 4 vCPUs (AMD EPYC).", "Together these used 5.3 vCPU-hours."]}}